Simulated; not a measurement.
{"formula": "Rh2AsTe", "space_group": "P4mm", "property": "plasma frequency and Fermi velocity", "method": {"name": "r²SCAN+rVV10", "program": "The DFT code and BoltzTraP2 26.3.1", "known_error": "In our tests on 28 metals, its plasma frequencies missed the measured ones by 13% in the median and were mostly too high, most of all in the magnets Fe and FeSn, at 1.7 and 2.6 times the measured."}, "notes": ["BoltzTraP2 interpolated the bands from 224 irreducible k-points. The sums over the Fermi surface are at 300 K, without spin–orbit coupling. The plasma frequency is Drude's, unscreened. All electrons are taken to have one mean free path λ, which isn't calculated. Correlations that make electrons heavier are left out."], "values": {"plasma_frequency_eV": 3.61, "rms_fermi_velocity_1e5_m_per_s": 5.86, "resistivity_times_mean_free_path_1e-16_ohm_m2": 22.8, "lowest_plasma_frequency_eV": 1.36, "highest_plasma_frequency_eV": 4.32, "resistivity_times_mean_free_path_along_best_axis_1e-16_ohm_m2": 16.2, "resistivity_times_mean_free_path_along_worst_axis_1e-16_ohm_m2": 125}, "structure": {"cell": {"a": 3.968, "c": 5.529}, "sites": [["Rh", "2c", 0.5, 0, 0], ["As", "1a", 0, 0, 0.2456], ["Te", "1b", 0.5, 0.5, 0.7028]], "relaxed_in": "r²SCAN+rVV10", "starting_structure": "a calculated one from the Alexandria database"}, "ground_state": {"method": "r²SCAN+rVV10", "program": "dft", "energy_above_hull_meV_per_atom": 149, "magnetic_order": "none"}, "notes_on_the_results": {"notes": ["The plasma frequency is 4.32 eV in the ab plane and 1.36 along c, with a root mean square of 3.61. On their own k-mesh, these sums have 0.32 states per eV and atom at the Fermi level.", "The resistivity times λ is 16.2 × 10⁻¹⁶ Ω m² in the ab plane and 125 along c, with a harmonic mean of 22.8."]}, "run_times": {"this_property": ["r²SCAN+rVV10 single point with band energies, 3 runs (4 atoms, 490 k-points): from 17 s (bands at 90 k-points) to 35 s (bands at 320 k-points) on 4 vCPUs (Intel Xeon), summing to 71 s.", "BoltzTraP2, band interpolation and Boltzmann transport, 2 runs (4 atoms, 6 bands): 4 s (90 irreducible k-points) and 6 s (224 irreducible k-points) on 4 vCPUs (AMD EPYC).", "Together these used 5.4 vCPU-minutes."]}}